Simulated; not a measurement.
{"series": "Core levels after adsorption of SiMe3(NC4H8) on hydroxylated amorphous oxides", "what_changes": "the oxide", "about": "These values are gathered from the members' own records, and the series may have further members that aren't given here. A pair of members is compared in the methods that have both. The methods disagree on it if two put it in opposite orders, each by more than any stated margin, and it's otherwise too close to tell if one is within that margin. Signs are counted likewise. A percentage is null where the mean size is within the margin. Agreement between methods doesn't show that they're right.", "quantities": [{"quantity": "Si 2p3/2 binding energy from the clean face's vacuum level, in eV", "methods_and_checks": ["Plane-wave PAW DFT in VASP 6.6.1, as the difference of total energies with and without a core hole, corrected on a surface for the hole's periodic images. Each functional takes the same structure, which r²SCAN+rVV10 in our DFT code relaxed, mostly from a learned potential's proposal. Each element's binding energies are tied to one measured line, so the functionals' agreement on their size shows little, and it's their changes between members that test them. The runs have a frozen core, and on our test molecules r²SCAN's 2p shifts of Al, Si, P and S were on average 6 to 7% larger than all-electron PySCF's, by up to 0.6 eV, and some metals' were off by as large a share or more. A small shift whose initial- and final-state parts nearly cancel can be off by a larger one. A member with unlike atoms of an element gives the sort that its note names. Unless the quantity names an element, that atom can be of another element from one member to the next, as the one that binds comes first. Outside metals each face has its own zero, its vacuum level, so a change of binding energy between faces includes that of their potentials, and spectra wouldn't show it as it stands. Members can differ in their site and coverage, and their own records have the known errors."], "members": [{"member": "amorphous Al₂O₃ with 7.2 OH per nm²", "note": "2p3/2 of Si in SiMe3(NC4H8), bonded to N and 3 C; its sort is unchecked against measurements", "r²SCAN": 106.43, "HSE06": 106.49, "PBEsol": 106.36}, {"member": "amorphous SiO₂ with 4.1 OH per nm²", "note": "2p3/2 of Si in SiMe3(NC4H8) (which has no bond to the surface), bonded to N and 3 C; its sort is unchecked against measurements", "r²SCAN": 106.37, "HSE06": 106.4, "PBEsol": 106.34}, {"member": "amorphous HfO₂ with 6.7 OH per nm²", "note": "2p3/2 of Si in SiMe3(NC4H8), bonded to N and 3 C; its sort is unchecked against measurements", "r²SCAN": 105.35, "HSE06": 105.39, "PBEsol": 105.29}], "agreement": {"margin": 0.1, "all methods": {"on_each_member's_sign": {"agree": 3, "disagree": 0}, "on_each_pair's_order": {"agree": 2, "disagree": 0, "too_close_to_tell": 1}}, "HSE06 against r²SCAN": {"on_each_member's_sign": {"agree": 3, "disagree": 0}, "on_each_pair's_order": {"agree": 2, "disagree": 0, "too_close_to_tell": 1}, "mean_difference": 0.0433, "mean_absolute_difference_as_percent_of_the_mean_size": 0.0, "mean_absolute_difference_in_changes_between_members_as_percent_of_their_mean_size": 2.8}, "PBEsol against r²SCAN": {"on_each_member's_sign": {"agree": 3, "disagree": 0}, "on_each_pair's_order": {"agree": 2, "disagree": 0, "too_close_to_tell": 1}, "mean_difference": -0.0533, "mean_absolute_difference_as_percent_of_the_mean_size": 0.1, "mean_absolute_difference_in_changes_between_members_as_percent_of_their_mean_size": 3.7}}}, {"quantity": "shift from free SiMe3(NC4H8)'s Si bonded to N and 3 C, in eV", "methods_and_checks": ["Plane-wave PAW DFT in VASP 6.6.1, as the difference of total energies with and without a core hole, corrected on a surface for the hole's periodic images. Each functional takes the same structure, which r²SCAN+rVV10 in our DFT code relaxed, mostly from a learned potential's proposal. Each element's binding energies are tied to one measured line, so the functionals' agreement on their size shows little, and it's their changes between members that test them. The runs have a frozen core, and on our test molecules r²SCAN's 2p shifts of Al, Si, P and S were on average 6 to 7% larger than all-electron PySCF's, by up to 0.6 eV, and some metals' were off by as large a share or more. A small shift whose initial- and final-state parts nearly cancel can be off by a larger one. A member with unlike atoms of an element gives the sort that its note names. Unless the quantity names an element, that atom can be of another element from one member to the next, as the one that binds comes first. Outside metals each face has its own zero, its vacuum level, so a change of binding energy between faces includes that of their potentials, and spectra wouldn't show it as it stands. Members can differ in their site and coverage, and their own records have the known errors."], "members": [{"member": "amorphous Al₂O₃ with 7.2 OH per nm²", "note": "2p3/2 of Si in SiMe3(NC4H8), bonded to N and 3 C; counted from free SiMe3(NC4H8)'s Si bonded to N and 3 C; its sort is unchecked against measurements", "r²SCAN": 0.73, "HSE06": 0.76, "PBEsol": 0.65}, {"member": "amorphous SiO₂ with 4.1 OH per nm²", "note": "2p3/2 of Si in SiMe3(NC4H8) (which has no bond to the surface), bonded to N and 3 C; counted from free SiMe3(NC4H8)'s Si bonded to N and 3 C; its sort is unchecked against measurements", "r²SCAN": 0.67, "HSE06": 0.68, "PBEsol": 0.64}, {"member": "amorphous HfO₂ with 6.7 OH per nm²", "note": "2p3/2 of Si in SiMe3(NC4H8), bonded to N and 3 C; counted from free SiMe3(NC4H8)'s Si bonded to N and 3 C; its sort is unchecked against measurements", "r²SCAN": -0.35, "HSE06": -0.33, "PBEsol": -0.42}], "agreement": {"margin": 0.1, "all methods": {"on_each_member's_sign": {"agree": 3, "disagree": 0}, "on_each_pair's_order": {"agree": 2, "disagree": 0, "too_close_to_tell": 1}}, "HSE06 against r²SCAN": {"on_each_member's_sign": {"agree": 3, "disagree": 0}, "on_each_pair's_order": {"agree": 2, "disagree": 0, "too_close_to_tell": 1}, "mean_difference": 0.02, "mean_absolute_difference_as_percent_of_the_mean_size": 3.4, "mean_absolute_difference_in_changes_between_members_as_percent_of_their_mean_size": 1.9}, "PBEsol against r²SCAN": {"on_each_member's_sign": {"agree": 3, "disagree": 0}, "on_each_pair's_order": {"agree": 2, "disagree": 0, "too_close_to_tell": 1}, "mean_difference": -0.06, "mean_absolute_difference_as_percent_of_the_mean_size": 10.3, "mean_absolute_difference_in_changes_between_members_as_percent_of_their_mean_size": 4.6}}}, {"quantity": "N 1s binding energy from the clean face's vacuum level, in eV", "methods_and_checks": ["Plane-wave PAW DFT in VASP 6.6.1, as the difference of total energies with and without a core hole, corrected on a surface for the hole's periodic images. Each functional takes the same structure, which r²SCAN+rVV10 in our DFT code relaxed, mostly from a learned potential's proposal. Each element's binding energies are tied to one measured line, so the functionals' agreement on their size shows little, and it's their changes between members that test them. The runs have a frozen core, and on our test molecules r²SCAN's 2p shifts of Al, Si, P and S were on average 6 to 7% larger than all-electron PySCF's, by up to 0.6 eV, and some metals' were off by as large a share or more. A small shift whose initial- and final-state parts nearly cancel can be off by a larger one. A member with unlike atoms of an element gives the sort that its note names. Unless the quantity names an element, that atom can be of another element from one member to the next, as the one that binds comes first. Outside metals each face has its own zero, its vacuum level, so a change of binding energy between faces includes that of their potentials, and spectra wouldn't show it as it stands. Members can differ in their site and coverage, and their own records have the known errors."], "members": [{"member": "amorphous Al₂O₃ with 7.2 OH per nm²", "note": "1s of N in SiMe3(NC4H8), bonded to 2 C and Si, and to Al of the surface; its sort is unchecked against measurements", "r²SCAN": 404.71, "HSE06": 404.83, "PBEsol": 404.79}, {"member": "amorphous SiO₂ with 4.1 OH per nm²", "note": "1s of N in SiMe3(NC4H8) (which has no bond to the surface), bonded to 2 C and Si; its sort is unchecked against measurements", "r²SCAN": 404.23, "HSE06": 404.3, "PBEsol": 404.37}, {"member": "amorphous HfO₂ with 6.7 OH per nm²", "note": "1s of N in SiMe3(NC4H8), bonded to 2 C and Si, and to Hf of the surface; its sort is unchecked against measurements", "r²SCAN": 403.23, "HSE06": 403.3, "PBEsol": 403.32}], "agreement": {"margin": 0.1, "all methods": {"on_each_member's_sign": {"agree": 3, "disagree": 0}, "on_each_pair's_order": {"agree": 3, "disagree": 0}}, "HSE06 against r²SCAN": {"on_each_member's_sign": {"agree": 3, "disagree": 0}, "on_each_pair's_order": {"agree": 3, "disagree": 0}, "mean_difference": 0.0867, "mean_absolute_difference_as_percent_of_the_mean_size": 0.0, "mean_absolute_difference_in_changes_between_members_as_percent_of_their_mean_size": 3.4}, "PBEsol against r²SCAN": {"on_each_member's_sign": {"agree": 3, "disagree": 0}, "on_each_pair's_order": {"agree": 3, "disagree": 0}, "mean_difference": 0.103, "mean_absolute_difference_as_percent_of_the_mean_size": 0.0, "mean_absolute_difference_in_changes_between_members_as_percent_of_their_mean_size": 4.1}}}, {"quantity": "shift from free SiMe3(NC4H8)'s N bonded to 2 C and Si, in eV", "methods_and_checks": ["Plane-wave PAW DFT in VASP 6.6.1, as the difference of total energies with and without a core hole, corrected on a surface for the hole's periodic images. Each functional takes the same structure, which r²SCAN+rVV10 in our DFT code relaxed, mostly from a learned potential's proposal. Each element's binding energies are tied to one measured line, so the functionals' agreement on their size shows little, and it's their changes between members that test them. The runs have a frozen core, and on our test molecules r²SCAN's 2p shifts of Al, Si, P and S were on average 6 to 7% larger than all-electron PySCF's, by up to 0.6 eV, and some metals' were off by as large a share or more. A small shift whose initial- and final-state parts nearly cancel can be off by a larger one. A member with unlike atoms of an element gives the sort that its note names. Unless the quantity names an element, that atom can be of another element from one member to the next, as the one that binds comes first. Outside metals each face has its own zero, its vacuum level, so a change of binding energy between faces includes that of their potentials, and spectra wouldn't show it as it stands. Members can differ in their site and coverage, and their own records have the known errors."], "members": [{"member": "amorphous Al₂O₃ with 7.2 OH per nm²", "note": "1s of N in SiMe3(NC4H8), bonded to 2 C and Si, and to Al of the surface; counted from free SiMe3(NC4H8)'s N bonded to 2 C and Si; its sort is unchecked against measurements", "r²SCAN": 1.37, "HSE06": 1.47, "PBEsol": 1.29}, {"member": "amorphous SiO₂ with 4.1 OH per nm²", "note": "1s of N in SiMe3(NC4H8) (which has no bond to the surface), bonded to 2 C and Si; counted from free SiMe3(NC4H8)'s N bonded to 2 C and Si; its sort is unchecked against measurements", "r²SCAN": 0.9, "HSE06": 0.94, "PBEsol": 0.86}, {"member": "amorphous HfO₂ with 6.7 OH per nm²", "note": "1s of N in SiMe3(NC4H8), bonded to 2 C and Si, and to Hf of the surface; counted from free SiMe3(NC4H8)'s N bonded to 2 C and Si; its sort is unchecked against measurements", "r²SCAN": -0.11, "HSE06": -0.07, "PBEsol": -0.18}], "agreement": {"margin": 0.1, "all methods": {"on_each_member's_sign": {"agree": 2, "disagree": 0, "too_close_to_tell": 1}, "on_each_pair's_order": {"agree": 3, "disagree": 0}}, "HSE06 against r²SCAN": {"on_each_member's_sign": {"agree": 2, "disagree": 0, "too_close_to_tell": 1}, "on_each_pair's_order": {"agree": 3, "disagree": 0}, "mean_difference": 0.06, "mean_absolute_difference_as_percent_of_the_mean_size": 7.6, "mean_absolute_difference_in_changes_between_members_as_percent_of_their_mean_size": 4.1}, "PBEsol against r²SCAN": {"on_each_member's_sign": {"agree": 3, "disagree": 0}, "on_each_pair's_order": {"agree": 3, "disagree": 0}, "mean_difference": -0.0633, "mean_absolute_difference_as_percent_of_the_mean_size": 8.0, "mean_absolute_difference_in_changes_between_members_as_percent_of_their_mean_size": 2.7}}}, {"quantity": "C 1s binding energy from the clean face's vacuum level, in eV", "methods_and_checks": ["Plane-wave PAW DFT in VASP 6.6.1, as the difference of total energies with and without a core hole, corrected on a surface for the hole's periodic images. Each functional takes the same structure, which r²SCAN+rVV10 in our DFT code relaxed, mostly from a learned potential's proposal. Each element's binding energies are tied to one measured line, so the functionals' agreement on their size shows little, and it's their changes between members that test them. The runs have a frozen core, and on our test molecules r²SCAN's 2p shifts of Al, Si, P and S were on average 6 to 7% larger than all-electron PySCF's, by up to 0.6 eV, and some metals' were off by as large a share or more. A small shift whose initial- and final-state parts nearly cancel can be off by a larger one. A member with unlike atoms of an element gives the sort that its note names. Unless the quantity names an element, that atom can be of another element from one member to the next, as the one that binds comes first. Outside metals each face has its own zero, its vacuum level, so a change of binding energy between faces includes that of their potentials, and spectra wouldn't show it as it stands. Members can differ in their site and coverage, and their own records have the known errors."], "members": [{"member": "amorphous Al₂O₃ with 7.2 OH per nm²", "note": "1s of C in SiMe3(NC4H8), bonded to 3 H and Si; the mean of 1 at 289.40 and 2 at 290.10 in r²SCAN; its sort is unchecked against measurements", "r²SCAN": 289.87, "HSE06": 289.92, "PBEsol": 289.86}, {"member": "amorphous SiO₂ with 4.1 OH per nm²", "note": "1s of C in SiMe3(NC4H8) (which has no bond to the surface), bonded to 2 H, N and C; its sort is unchecked against measurements", "r²SCAN": 291.07, "HSE06": 291.12, "PBEsol": 291.05}, {"member": "amorphous HfO₂ with 6.7 OH per nm²", "note": "1s of C in SiMe3(NC4H8), bonded to 2 H, N and C; its sort is unchecked against measurements", "r²SCAN": 289.91, "HSE06": 289.97, "PBEsol": 289.86}]}, {"quantity": "shift from free SiMe3(NC4H8)'s C bonded to 3 H and Si, in eV", "methods_and_checks": ["Plane-wave PAW DFT in VASP 6.6.1, as the difference of total energies with and without a core hole, corrected on a surface for the hole's periodic images. Each functional takes the same structure, which r²SCAN+rVV10 in our DFT code relaxed, mostly from a learned potential's proposal. Each element's binding energies are tied to one measured line, so the functionals' agreement on their size shows little, and it's their changes between members that test them. The runs have a frozen core, and on our test molecules r²SCAN's 2p shifts of Al, Si, P and S were on average 6 to 7% larger than all-electron PySCF's, by up to 0.6 eV, and some metals' were off by as large a share or more. A small shift whose initial- and final-state parts nearly cancel can be off by a larger one. A member with unlike atoms of an element gives the sort that its note names. Unless the quantity names an element, that atom can be of another element from one member to the next, as the one that binds comes first. Outside metals each face has its own zero, its vacuum level, so a change of binding energy between faces includes that of their potentials, and spectra wouldn't show it as it stands. Members can differ in their site and coverage, and their own records have the known errors."], "members": [{"member": "amorphous Al₂O₃ with 7.2 OH per nm²", "note": "1s of C in SiMe3(NC4H8), bonded to 3 H and Si; the mean of 1 at -0.21 and 2 at 0.55 in r²SCAN; counted from free SiMe3(NC4H8)'s C bonded to 3 H and Si; its sort is unchecked against measurements", "r²SCAN": 0.3, "HSE06": 0.33, "PBEsol": 0.23}, {"member": "amorphous SiO₂ with 4.1 OH per nm²", "note": "1s of C in SiMe3(NC4H8) (which has no bond to the surface), bonded to 3 H and Si; counted from free SiMe3(NC4H8)'s C bonded to 3 H and Si; its sort is unchecked against measurements", "r²SCAN": 0.48, "HSE06": 0.48, "PBEsol": 0.43}, {"member": "amorphous HfO₂ with 6.7 OH per nm²", "note": "1s of C in SiMe3(NC4H8), bonded to 3 H and Si; counted from free SiMe3(NC4H8)'s C bonded to 3 H and Si; its sort is unchecked against measurements", "r²SCAN": -0.51, "HSE06": -0.48, "PBEsol": -0.57}], "agreement": {"margin": 0.1, "all methods": {"on_each_member's_sign": {"agree": 3, "disagree": 0}, "on_each_pair's_order": {"agree": 3, "disagree": 0}}, "HSE06 against r²SCAN": {"on_each_member's_sign": {"agree": 3, "disagree": 0}, "on_each_pair's_order": {"agree": 3, "disagree": 0}, "mean_difference": 0.02, "mean_absolute_difference_as_percent_of_the_mean_size": 4.7, "mean_absolute_difference_in_changes_between_members_as_percent_of_their_mean_size": 3.0}, "PBEsol against r²SCAN": {"on_each_member's_sign": {"agree": 3, "disagree": 0}, "on_each_pair's_order": {"agree": 3, "disagree": 0}, "mean_difference": -0.06, "mean_absolute_difference_as_percent_of_the_mean_size": 14.0, "mean_absolute_difference_in_changes_between_members_as_percent_of_their_mean_size": 2.0}}}, {"quantity": "shift from free SiMe3(NC4H8)'s C bonded to 2 H, N and C, in eV", "methods_and_checks": ["Plane-wave PAW DFT in VASP 6.6.1, as the difference of total energies with and without a core hole, corrected on a surface for the hole's periodic images. Each functional takes the same structure, which r²SCAN+rVV10 in our DFT code relaxed, mostly from a learned potential's proposal. Each element's binding energies are tied to one measured line, so the functionals' agreement on their size shows little, and it's their changes between members that test them. The runs have a frozen core, and on our test molecules r²SCAN's 2p shifts of Al, Si, P and S were on average 6 to 7% larger than all-electron PySCF's, by up to 0.6 eV, and some metals' were off by as large a share or more. A small shift whose initial- and final-state parts nearly cancel can be off by a larger one. A member with unlike atoms of an element gives the sort that its note names. Unless the quantity names an element, that atom can be of another element from one member to the next, as the one that binds comes first. Outside metals each face has its own zero, its vacuum level, so a change of binding energy between faces includes that of their potentials, and spectra wouldn't show it as it stands. Members can differ in their site and coverage, and their own records have the known errors."], "members": [{"member": "amorphous Al₂O₃ with 7.2 OH per nm²", "note": "1s of C in SiMe3(NC4H8), bonded to 2 H, C and N; counted from free SiMe3(NC4H8)'s C bonded to 2 H, N and C; its sort is unchecked against measurements", "r²SCAN": 0.09, "HSE06": 0.14, "PBEsol": 0.01}, {"member": "amorphous SiO₂ with 4.1 OH per nm²", "note": "1s of C in SiMe3(NC4H8) (which has no bond to the surface), bonded to 2 H, N and C; counted from free SiMe3(NC4H8)'s C bonded to 2 H, N and C; its sort is unchecked against measurements", "r²SCAN": 0.06, "HSE06": 0.07, "PBEsol": 0.0}, {"member": "amorphous HfO₂ with 6.7 OH per nm²", "note": "1s of C in SiMe3(NC4H8), bonded to 2 H, N and C; counted from free SiMe3(NC4H8)'s C bonded to 2 H, N and C; its sort is unchecked against measurements", "r²SCAN": -1.11, "HSE06": -1.08, "PBEsol": -1.18}], "agreement": {"margin": 0.1, "all methods": {"on_each_member's_sign": {"agree": 1, "disagree": 0, "too_close_to_tell": 2}, "on_each_pair's_order": {"agree": 2, "disagree": 0, "too_close_to_tell": 1}}, "HSE06 against r²SCAN": {"on_each_member's_sign": {"agree": 1, "disagree": 0, "too_close_to_tell": 2}, "on_each_pair's_order": {"agree": 2, "disagree": 0, "too_close_to_tell": 1}, "mean_difference": 0.03, "mean_absolute_difference_as_percent_of_the_mean_size": 7.1, "mean_absolute_difference_in_changes_between_members_as_percent_of_their_mean_size": 3.3}, "PBEsol against r²SCAN": {"on_each_member's_sign": {"agree": 1, "disagree": 0, "too_close_to_tell": 2}, "on_each_pair's_order": {"agree": 2, "disagree": 0, "too_close_to_tell": 1}, "mean_difference": -0.07, "mean_absolute_difference_as_percent_of_the_mean_size": 16.7, "mean_absolute_difference_in_changes_between_members_as_percent_of_their_mean_size": 1.7}}}, {"quantity": "shift from free SiMe3(NC4H8)'s C bonded to 2 H and 2 C, in eV", "methods_and_checks": ["Plane-wave PAW DFT in VASP 6.6.1, as the difference of total energies with and without a core hole, corrected on a surface for the hole's periodic images. Each functional takes the same structure, which r²SCAN+rVV10 in our DFT code relaxed, mostly from a learned potential's proposal. Each element's binding energies are tied to one measured line, so the functionals' agreement on their size shows little, and it's their changes between members that test them. The runs have a frozen core, and on our test molecules r²SCAN's 2p shifts of Al, Si, P and S were on average 6 to 7% larger than all-electron PySCF's, by up to 0.6 eV, and some metals' were off by as large a share or more. A small shift whose initial- and final-state parts nearly cancel can be off by a larger one. A member with unlike atoms of an element gives the sort that its note names. Unless the quantity names an element, that atom can be of another element from one member to the next, as the one that binds comes first. Outside metals each face has its own zero, its vacuum level, so a change of binding energy between faces includes that of their potentials, and spectra wouldn't show it as it stands. Members can differ in their site and coverage, and their own records have the known errors."], "members": [{"member": "amorphous Al₂O₃ with 7.2 OH per nm²", "note": "1s of C in SiMe3(NC4H8), bonded to 2 H and 2 C; counted from free SiMe3(NC4H8)'s C bonded to 2 H and 2 C; its sort is unchecked against measurements", "r²SCAN": 0.2, "HSE06": 0.24, "PBEsol": 0.12}, {"member": "amorphous SiO₂ with 4.1 OH per nm²", "note": "1s of C in SiMe3(NC4H8) (which has no bond to the surface), bonded to 2 H and 2 C; counted from free SiMe3(NC4H8)'s C bonded to 2 H and 2 C; its sort is unchecked against measurements", "r²SCAN": -0.26, "HSE06": -0.25, "PBEsol": -0.31}, {"member": "amorphous HfO₂ with 6.7 OH per nm²", "note": "1s of C in SiMe3(NC4H8), bonded to 2 H and 2 C; counted from free SiMe3(NC4H8)'s C bonded to 2 H and 2 C; its sort is unchecked against measurements", "r²SCAN": -0.89, "HSE06": -0.86, "PBEsol": -0.98}], "agreement": {"margin": 0.1, "all methods": {"on_each_member's_sign": {"agree": 3, "disagree": 0}, "on_each_pair's_order": {"agree": 3, "disagree": 0}}, "HSE06 against r²SCAN": {"on_each_member's_sign": {"agree": 3, "disagree": 0}, "on_each_pair's_order": {"agree": 3, "disagree": 0}, "mean_difference": 0.0267, "mean_absolute_difference_as_percent_of_the_mean_size": 5.9, "mean_absolute_difference_in_changes_between_members_as_percent_of_their_mean_size": 2.8}, "PBEsol against r²SCAN": {"on_each_member's_sign": {"agree": 3, "disagree": 0}, "on_each_pair's_order": {"agree": 3, "disagree": 0}, "mean_difference": -0.0733, "mean_absolute_difference_as_percent_of_the_mean_size": 16.3, "mean_absolute_difference_in_changes_between_members_as_percent_of_their_mean_size": 3.7}}}, {"quantity": "shift from the substrate's own line, of a surface atom that the species has changed, in eV", "methods_and_checks": ["Plane-wave PAW DFT in VASP 6.6.1, as the difference of total energies with and without a core hole, corrected on a surface for the hole's periodic images. Each functional takes the same structure, which r²SCAN+rVV10 in our DFT code relaxed, mostly from a learned potential's proposal. Each element's binding energies are tied to one measured line, so the functionals' agreement on their size shows little, and it's their changes between members that test them. The runs have a frozen core, and on our test molecules r²SCAN's 2p shifts of Al, Si, P and S were on average 6 to 7% larger than all-electron PySCF's, by up to 0.6 eV, and some metals' were off by as large a share or more. A small shift whose initial- and final-state parts nearly cancel can be off by a larger one. A member with unlike atoms of an element gives the sort that its note names. Unless the quantity names an element, that atom can be of another element from one member to the next, as the one that binds comes first. Outside metals each face has its own zero, its vacuum level, so a change of binding energy between faces includes that of their potentials, and spectra wouldn't show it as it stands. Members can differ in their site and coverage, and their own records have the known errors."], "members": [{"member": "amorphous Al₂O₃ with 7.2 OH per nm²", "note": "2p3/2 of surface Al bonded to 4 O, and to N of the species; its sort is unchecked against measurements", "r²SCAN": 0.77, "HSE06": 0.81, "PBEsol": 0.73}, {"member": "amorphous HfO₂ with 6.7 OH per nm²", "note": "4f7/2 of surface Hf bonded to 6 O, and to N of the species; its sort is unchecked against measurements", "r²SCAN": 0.29, "HSE06": 0.32, "PBEsol": 0.26}], "agreement": {"margin": 0.1, "all methods": {"on_each_member's_sign": {"agree": 2, "disagree": 0}, "on_each_pair's_order": {"agree": 1, "disagree": 0}}, "HSE06 against r²SCAN": {"on_each_member's_sign": {"agree": 2, "disagree": 0}, "on_each_pair's_order": {"agree": 1, "disagree": 0}, "mean_difference": 0.035, "mean_absolute_difference_as_percent_of_the_mean_size": 6.6, "mean_absolute_difference_in_changes_between_members_as_percent_of_their_mean_size": 2.1}, "PBEsol against r²SCAN": {"on_each_member's_sign": {"agree": 2, "disagree": 0}, "on_each_pair's_order": {"agree": 1, "disagree": 0}, "mean_difference": -0.035, "mean_absolute_difference_as_percent_of_the_mean_size": 6.6, "mean_absolute_difference_in_changes_between_members_as_percent_of_their_mean_size": 2.1}}}]}